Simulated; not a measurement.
{"formula": "HgCdTe2", "space_group": "P3m1", "property": "point defect", "of": {"defect": "interstitial H"}, "method": {"name": "r²SCAN+rVV10 supercell at one k-point, searched from several starting structures in PBEsol, corrected for its size, and set against HSE06's band edges", "program": "VASP 6.6.1, with our DFT code for the band edges and the permittivity, and pydefect 0.10.1 for the correction", "known_error": "Hydrogen's levels were 0.07 eV from measured ones on average in eight semiconductors; formation energies were 0.5 eV off for Schottky and Frenkel pairs, nearly all in halides, and a like calculation of neutral oxygen vacancies was 0.8 eV off."}, "notes": ["Charges from +1 to −1 were calculated, in a supercell of 48 atoms whose images lie 11.9 Å apart. There, at one mean-value k-point, away from Γ, VASP relaxed twelve defect structures with PBEsol, and then, with r²SCAN+rVV10, the best at each charge that the defect held. A relaxation stops, often at its first step in the second functional, once it is predicted to gain under 4 meV more in the first or 8 meV in the second, and that gain is counted. One that runs out of steps may have up to 50 meV left. The size correction (after Kumagai and Oba) uses a static permittivity of 14.0 to 14.4 by axis, from our DFT code's perturbation theory with r²SCAN. That functional gives this crystal a direct gap of only 0.24 eV, so the permittivity is a rough one, from a coarse k-mesh that avoids the points of high symmetry.", "H₂ is taken as no richer than at 1000 K and 1 bar, and all else is at 0 K.", "The remaining notes are on the crystal's structure and ground state.", "With spin–orbit coupling a gap in r²SCAN+rVV10 is usually too narrow, so it needn't be nearer the real one than the gap without."], "caution": "Some of these results are doubtful; see the notes after them.", "structure": {"cell": {"a": 4.606, "c": 7.556}, "sites": [["Hg", "1a", 0, 0, 0], ["Cd", "1b", "1/3", "2/3", 0.4985], ["Te", "1a", 0, 0, 0.3747], ["Te", "1b", "1/3", "2/3", 0.8731]], "relaxed_in": "r²SCAN+rVV10", "starting_structure": "a calculated one from the Open Quantum Materials Database"}, "values": {"host_band_gap_eV": 0.61, "stable_charges": [1, 0], "transition_levels": [{"charges": "+1/0", "above_valence_band_eV": 0.61, "below_conduction_band_eV": 0.0, "kind": "shallow donor"}], "formation_energy_with_fermi_level_at_valence_band_top_eV": {"+1": 1.07, "0": 1.68, "-1": 2.87}, "formation_energy_with_fermi_level_in_mid_gap_eV": 1.38, "growth_for_these_energies": {"favours_the_defect": "most", "chemical_potentials_from_elements_at_0_K_eV": {"H": -0.71}, "in_equilibrium_with": ["H₂ gas at 1000 K and 1 bar"]}}, "ground_state": {"method": "r²SCAN+rVV10", "program": "our DFT code", "energy_above_hull_meV_per_atom": 9, "magnetic_order": "none"}, "notes_on_the_results": {"notes": ["Aligned by the mean electrostatic potential, HSE06's valence-band top lies 0.20 eV below r²SCAN+rVV10's, and its conduction-band bottom 0.21 eV above r²SCAN+rVV10's, whose gap is 0.20 eV with the supercell's settings. Spin–orbit coupling is left out, and may narrow that gap by up to a few tenths of an eV. Unless it is said below, a deep level stays put while those edges move, so its depth changes by that edge's shift.", "The level (+1/0) is shallow: no deeper state of its electron was found by a search that began in PBEsol, and a hydrogen-like model with a calculated band mass of 0.061 free-electron masses binds it by under 0.01 eV. No negative state was found to be stable in the gap (though the crossing (+1/−1) lies only 0.29 eV inside the conduction band).", "At a charge of +1, it has 1 Te at 1.68 Å.", "At a charge of −1 it or the atoms near it can rearrange, but the best such structure that was found misses being stable by 0.58 eV where it comes nearest: it has 2 Cd at 1.86 to 2.11 Å, and one Cd atom has moved 1.2 Å towards it.", "Only its likeliest places were calculated, so a lower one may have been missed. With so narrow a gap in r²SCAN the bands are far from parabolic, so the band mass is rough, and so is a shallow level's depth. Only the nearest neighbours are listed, so longer bonds may be left out.", "Another form of this crystal is 5 meV per atom lower, so this one may be unstable to a distortion that this supercell can't hold.", "The remaining notes are on the crystal's structure and ground state.", "In r²SCAN+rVV10, a gap as narrow as this crystal's is often half the real one, or less."]}, "run_times": {"this_property": ["Our DFT code, r²SCAN single point, 2 runs (4 atoms): 4 s (75 k-points) and 8 s (320 k-points) on 4 vCPUs (AMD EPYC).", "Our DFT code, r²SCAN single point with band energies, 4 runs (4 atoms, 196 k-points): from 7 s (bands at 7 k-points) to 11 s (bands at 117 k-points) on 4 vCPUs (AMD EPYC), summing to 35 s.", "Our DFT code, HSE06 single point (4 atoms, 144 k-points): 26 s on 16 vCPUs (AMD EPYC).", "Our DFT code, HSE06 single point with band energies (4 atoms, 144 k-points, bands at 4 k-points): 45 s on 16 vCPUs (AMD EPYC).", "Our DFT code, r²SCAN DFPT permittivity and Born charges with their ground state (4 atoms, 75 k-points): 2.5 min on 4 vCPUs (AMD EPYC).", "Our DFT code, r²SCAN DFPT Γ-point phonons with their ground state (4 atoms, 75 k-points): 6.7 min on 4 vCPUs (AMD EPYC).", "pydefect, finite-size charge corrections, 12 runs: 2 to 4 s each on 4 vCPUs, summing to 31 s.", "Its runs, timed or not, include those on the perfect crystal, and any on an element, but not those behind its hull of competing phases."]}}